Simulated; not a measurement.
{"formula": "BaWO4", "space_group": "I4_1/a", "property": "the optical frequencies, with the atoms that move in each", "method": {"name": "lattice dynamics at Γ, starting from the crystal as relaxed in vdW-DF3-opt2", "program": "VASP 6.6.1", "run_in": "vdW-DF3-opt2", "as_run": ["VASP calculated the vibrations at Γ from displacements in vdW-DF3-opt2, for the relaxed crystal."], "in_general": "The harmonic frequencies at the zone centre of the primitive cell are calculated in the ground state's own method and magnetic order, for a metal or an insulator. They leave out the longitudinal shift, anharmonicity and the rest of the zone, so they can't show that a crystal is stable. Against 15 or more crystals' measurements, r²SCAN's and HSE06's highest frequency was typically 2 or 3% off, more if soft. Our DFT code gives the force constants, or VASP the forces on displaced atoms, from which our own scripts take them. The scripts impose the crystal's symmetry and the acoustic sum rule, and find the modes."}, "notes": ["VASP calculated the vibrations at Γ from displacements in vdW-DF3-opt2, for the relaxed crystal."], "structure": {"origin_choice": 2, "cell": {"a": 5.624, "c": 12.65}, "sites": [["Ba", "4a", 0, 0.25, 0.125], ["W", "4b", 0, 0.25, 0.625], ["O", "16f", 0.1279, 0.0181, 0.7043]], "relaxed_in": "vdW-DF3-opt2", "starting_structure": "a calculated one from the Materials Project"}, "values": {"lowest_optical_vibration_at_Γ_in_cm⁻¹": 61, "highest_vibration_at_Γ_without_the_longitudinal_shift_in_cm⁻¹": 912}, "notes_on_the_results": {"notes": ["Optical vibrations at Γ in cm⁻¹, each with the element that has the largest share of its kinetic energy: 61 (73% W), 77 (×2, 42% W), 101 (×2, 56% O), 103 (×2, 56% Ba), 116 (63% Ba), 132 (88% Ba), 136 (×2, 51% O), 157 (100% O), 196 (×2, 88% O), 203 (100% O), 257 (90% O), 293 (×2, 89% O), 321 (99% O), 322 (100% O), 335 (96% O), 341 (×2, 93% O), 368 (98% O), 377 (100% O), 786 (×2, 88% O), 792 (89% O), 797 (×2, 88% O), 817 (87% O), 912 (100% O), 912 (100% O). In a polar crystal these are the transverse frequencies.", "Each element's frequency in cm⁻¹, if one of its atoms moved in every primitive cell, all in step, with the other atoms held, as a root mean square over sites and directions: Ba 104, W 299 and O 508. The root mean square of all the frequencies at Γ, with the three acoustic ones as zero, is 435 cm⁻¹."]}, "run_times": {"this_calculation": ["VASP, vdW-DF3-opt2 forces in one displaced cell for Γ phonons, 10 runs (12 atoms, 4×4×4 k-mesh): 2.0 to 4.5 min each on 16 vCPUs, summing to 31 min."]}}